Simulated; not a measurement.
{"title": "Selective deposition: a molecule's loss from a full layer of AcOH [acetic acid] on amorphous MoO₃ with 4.1 OH per nm² (a model of molybdenum's native oxide), by H₂ [hydrogen]", "notation": "A star marks what is bound to the surface. Where an atom or a bond is called the face's, it may be the layer's.", "scope": "Only a few sorts of loss were searched, and “the by-product” is whatever leaves the layer. No other isomer of what leaves was searched.", "series": [{"series": "Selective deposition: a molecule's loss from a layer of AcOH [acetic acid] on each surface, by H₂ [hydrogen]", "what_changes": "the surface"}, {"series": "Selective deposition: a molecule's loss from a layer of each inhibitor on amorphous MoO₃ with 4.1 OH per nm² (a model of molybdenum's native oxide), by H₂ [hydrogen]", "what_changes": "the inhibitor"}, {"series": "Selective deposition: a molecule's loss from a layer of AcOH [acetic acid] on amorphous MoO₃ with 4.1 OH per nm² (a model of molybdenum's native oxide), by each co-reactant", "what_changes": "the co-reactant"}], "method": {"slab": "The slab is a free film of fixed area, which a learned potential quenched from the melt, gave three split water molecules on top, and annealed. r²SCAN+rVV10 then relaxed it, and found no lower form in three anneals of 2 ps from 600 K. Its lower part is held, and its back is bare. It carries a layer of C₂H₃O₂ from AcOH, held by O–Mo and C–Mo bonds, in place of some of the face's OH (AcOH + OH* → C₂H₃O₂* + H₂O), with 6 in the cell, or 4.1 per nm². Learned potentials proposed that packing, and it's full by our own criterion. For each sort of loss up to three molecules were tried, from the half that the potential finds better held (or the nearest pairs, for a disulfide), and the easiest is given. A weaker one may go sooner, and the last ones later. For this record DFT relaxed all but the 43 held atoms of the slab's 135 (Mo₂₄C₁₂H₁₈O₈₁), in a periodic cell of 13.00 by 13.00 Å at 120° (1.46 nm²) that is 30 Å high.", "dft": "Plane-wave PAW DFT in our DFT code, with a cutoff of 540 eV (around which the plane waves fade out), the Γ point alone, Gaussian smearing of 0.01 eV and a dipole correction. Each gas is one molecule in a box, at the same cutoff. Structures were converged on r²SCAN+rVV10's own forces, to 0.03 eV/Å unless a doubt says otherwise, by our optimiser, in which a learned potential only chooses the next point. Each energy is then a single point with a search for lower electronic states, magnetic ones included. The values in HSE06-D3(BJ), optB88-vdW, rev-vdW-DF2 and ωB97M-V are such single points on r²SCAN+rVV10's structures, and not those methods' own minima or saddles. VASP 6.6.1 repeated r²SCAN+rVV10's single points, with its own PAW datasets and a cutoff of 600 eV.", "search_for_poses": "The bound state is the lowest unreacted one that the searches for reactions met, so only places near the reacting sites were tried.", "search_for_reactions": "The sorts of reaction were chosen by rule, from the molecule's groups and the face's sites. Each was searched with the potential PET-MAD (PET-MAD-S 1.6, learned from r²SCAN without spin), with D3(BJ) added, from many docked starts at a few sites of each kind, by climbing from half-made bonds and by driving them. DFT followed the likeliest paths of the likeliest sorts, going by their tops and by how firmly their products are held. A product is its own path's, where one was joined, and a lower one may lie at another site. No barrier was searched for between the gas, the bound state and a path's own start. A lower path, or another reaction altogether, may exist.", "warnings": "The optimiser's points go through the program's interface for dynamics, which can warn of a trajectory's energy whenever the search jumps to an unrelated structure. A real change of electronic state at a given structure shows against its single point, and is then listed as a doubt.", "states": "All of these are r²SCAN+rVV10's, unless a key names another method. An atom's number is its place in the cell, and a bonded neighbour is any atom within about 1.3 times the sum of the covalent radii, which at a saddle can be a mere contact. An imaginary wavenumber is from DFT's curvature along a direction that the optimiser's model gave, so its size is a lower limit. A slab's gap and edges are those of the whole thin slab at its k-points, surface states and underside included, so they aren't the material's own. Where a molecule has no bound empty level, its LUMO is a state of its box. The dipole is the whole cell's, and is positive where its positive end is on top. Positions are those of the molecule and the atoms that hold it, with the vacuum along +z."}, "known_errors": ["This method's transition states missed our check against measurements: r²SCAN+rVV10 put 18 of 19, mostly of small molecules on silicon and metals, lower against the gas than experiments do, and was off by 0.38 eV on average (76% of their mean size, or 3.7 decades in a rate at 250 °C), and rev-vdW-DF2 by 0.30 eV (59%). A second check judged r²SCAN+rVV10's mean errors by pass marks that we fixed beforehand. Its measurements are mostly of small molecules, and its desorptions mostly of weakly bound ones, near 200 K. The 55 free-energy barriers to desorption from metals were 22% off, mostly too high, which passes, but is no better than guessing one value for all (rev-vdW-DF2 was 30% off, mostly too low, and misses). Without Au and Ag r²SCAN+rVV10's error is 32%, which would miss. The 31 on bare oxides and graphite were 18% off, which passes (rev-vdW-DF2 was 29% off, and misses). The 20 prefactors of desorption were 1.5 decades off, mostly too high, which only just passes, but is no better than guessing one value for all. The 16 free-energy barriers to a first reaction on metals were 26% off, mostly too low, which misses (rev-vdW-DF2 was 26% off, mostly too low, and misses). The 14 free-energy barriers to a layer's decomposition on metals were 51% off, mostly too high, which misses, and is no better than guessing one value for all (rev-vdW-DF2 was 50% off, and misses). The worst was four times too high, in a perfect layer that left its fragments no free site, and 3 more layers gave no value. The 10 chances that a precursor reacts at a collision were 4.2 decades off, too high in 8, which misses, and is no better than guessing one value for all (rev-vdW-DF2 was 4.0 decades off, too high in 8, and misses). About half of those references are our estimates from the dose that saturates a face, whereas the calculation is for its best site. The 12 chances that H₂ or CH₄ reacts at a collision with a metal were 1.6 decades off, too high in 12, which passes (rev-vdW-DF2 was 1.0 decades off, too high in 10, and passes). The 43 full layers' densities were 27% off, which misses. On metals the outcome was right for 42 of 43 molecules that react on heating, and 18 of 27 that leave whole, which misses. Another 5 of its slowest cases hadn't ended. No rate was checked for a precursor of Mo, Ru or Hf, on a native oxide, or for any precursor on a layer.", "Outside the rates, energies are electronic ones, extrapolated to no smearing, with no zero-point, thermal or entropy terms and no spin–orbit coupling. They hold for this slab and coverage, and the slab's size wasn't varied for this case.", "The layer is one small, perfect patch, and its neighbours' rearranging adds noise to every energy. A molecule beside a gap, a step or an earlier loss may go much sooner. One that has made further bonds to the face or to its neighbours, which this layer leaves out, may go much later.", "These are calculated steps on ideal slabs, and no forecast of whether or where a film grows, even where the methods agree. A rule that we built on such steps called 22 of 50 published cases of selective deposition rightly (44%), where always saying “no selectivity” gets 25."], "doubts": ["This is one patch of 1.5 nm² of one glass, whose sites differ from each other and from other patches'. It has a hollow about 5 Å deep. All of its Mo is Mo(VI), where a real native oxide has lower oxides and the metal beneath it, which can take or give electrons.", "Some of these results are doubtful; see the notes after them."], "binding": {"reference": "The binding counts from another form of the surface, 0.15 eV below the prepared one in r²SCAN+rVV10, which was met in this search, so that the surface's own rearrangement isn't taken for binding. “The surface alone” below is that form, whose levels and dipole can differ from the prepared one's.", "value": {"quantity": "adsorption energy, which is negative where it binds. With its sign turned it's the barrier to desorption, if none lies in the way of adsorption", "eV": {"r²SCAN+rVV10": -0.07, "HSE06-D3(BJ)": -0.08, "optB88-vdW": -0.09, "rev-vdW-DF2": -0.07, "ωB97M-V": -0.07, "r²SCAN+rVV10 in VASP": -0.07}, "agreement": "The slab's 5 methods with dispersion agree on the sign, and span 0.02 eV, about a value near zero."}, "held_by": "no bond or hydrogen bond, going by distances", "shortest_distances_Å": {"its H to the face's O": 2.68}, "states": {"the surface alone": {"bonded_neighbours_Å": {"O103": "C102 1.26, Mo71 2.23", "O118": "C116 1.31, Mo16 1.99"}, "bader_charges_e": {"O103": -1.17, "O118": -1.19}, "gap_eV": {"r²SCAN+rVV10": 2.38, "HSE06-D3(BJ)": 3.4}, "band_edges_from_the_vacuum_eV": {"r²SCAN+rVV10": {"highest_filled": -6.69, "lowest_empty": -4.31}, "HSE06-D3(BJ)": {"highest_filled": -7.47, "lowest_empty": -4.07}}, "dipole_e_Å": 1.64}, "the free molecule": {"bonded_neighbours_Å": {"H136": "H137 0.74"}, "bader_charges_e": {"H136": 0.0}, "homo_lumo_gap_eV": {"r²SCAN+rVV10": 10.91, "HSE06-D3(BJ)": 11.49}}, "the bound molecule": {"bonded_neighbours_Å": {"O103": "C102 1.27, Mo71 2.23", "O118": "C116 1.31, Mo16 1.99", "H136": "H137 0.74"}, "bader_charges_e": {"O103": -1.17, "O118": -1.19, "H136": 0.04, "sum over the atoms from the gas": 0.0}, "gap_eV": {"r²SCAN+rVV10": 2.38, "HSE06-D3(BJ)": 3.4}, "dipole_e_Å": 1.61}}, "vibrations": {"method": "r²SCAN+rVV10, harmonic, with imaginary wavenumbers written as negative", "moving_atoms": "H2", "zero_point_energy_less_the_reactants_eV": 0.05, "wavenumbers_per_cm": [4378, 315, 262, 162, 103, 73]}, "positions_Å": "Mo16 9.40 8.90 18.17; Mo71 6.25 10.64 16.55; C102 4.81 11.14 18.65; O103 5.83 10.40 18.73; C116 8.16 6.27 18.60; O118 8.07 7.56 18.79; H136 6.28 8.79 20.83; H137 6.10 8.52 21.50"}, "notes_on_the_binding": ["HSE06-D3(BJ)'s values are less sure, since the program warned of the surface alone and the bound molecule (dispersion reference change)."], "reactions": [{"sort": "the group's replacement by the co-reactant", "equation": "C₂H₃O₂* + H₂ → AcOH + H*", "outcome": "DFT joined no sound path from the reactants to the product. Nor did it find a saddle near the proposed top.", "doubts": ["Some of these results are doubtful; see the notes after them."], "reference": "Its energies count from another form of the surface, 0.15 eV below the prepared one in r²SCAN+rVV10.", "values": [{"quantity": "barrier, from the bound molecule to the constrained top", "eV": {"r²SCAN+rVV10": 1.27, "HSE06-D3(BJ)": 0.97, "optB88-vdW": 1.37, "rev-vdW-DF2": 1.41, "ωB97M-V": 1.33, "r²SCAN+rVV10 in VASP": 1.27}, "agreement": "The slab's 5 methods with dispersion span 0.44 eV, or 35% of r²SCAN+rVV10's value."}, {"quantity": "energy of the constrained top, from the reactants apart", "eV": {"r²SCAN+rVV10": 1.2, "HSE06-D3(BJ)": 0.89, "optB88-vdW": 1.28, "rev-vdW-DF2": 1.34, "ωB97M-V": 1.26, "r²SCAN+rVV10 in VASP": 1.21}, "agreement": "The slab's 5 methods with dispersion agree on the sign, and span 0.45 eV, or 38% of r²SCAN+rVV10's value."}, {"quantity": "reaction energy with the by-product in the gas, from the reactants apart", "eV": {"r²SCAN+rVV10": 1.06, "HSE06-D3(BJ)": 0.45, "optB88-vdW": 1.08, "rev-vdW-DF2": 0.89, "ωB97M-V": 0.78, "r²SCAN+rVV10 in VASP": 1.06}, "agreement": "The slab's 5 methods with dispersion agree on the sign, and span 0.63 eV, or 59% of r²SCAN+rVV10's value."}], "notes": ["HSE06-D3(BJ)'s values are less sure, since the program warned of the surface before the step, the adsorbed complex, the surface after the step and the constrained top (dispersion reference change)."], "states": [{"state": "the constrained top", "lengths_Å": {"H137–O96": 1.52, "H136–Mo12": 2.09, "H136–H137": 0.82, "C95–Mo12": 3.05, "O96–Mo12": 3.35, "O97–Mo12": 1.99}, "bonded_neighbours_Å": {"Mo12": "O22 1.69, O3 1.69, O34 1.92, O97 1.99, O117 2.43, H136 2.09", "C95": "O96 1.23, O97 1.32, C94 1.49", "O96": "C95 1.23", "O97": "C95 1.32, Mo12 1.99", "H136": "H137 0.82, Mo12 2.09", "H137": "H136 0.82"}, "bader_charges_e": {"Mo12": 2.69, "C95": 1.65, "O96": -1.2, "O97": -1.18, "H136": -0.22, "H137": 0.25}, "gap_eV": {"r²SCAN+rVV10": 1.91, "HSE06-D3(BJ)": 2.88}, "dipole_e_Å": 1.43}, {"state": "the surface after the step", "is": "a minimum", "lengths_Å": {"H136–Mo16": 1.7}, "bonded_neighbours_Å": {"Mo12": "O3 1.69, O22 1.69, O34 1.87, O97 2.13, O96 2.14, C95 2.53", "Mo16": "O13 1.68, O25 1.71, O131 2.04, O125 2.18, O19 2.36, H136 1.70", "H136": "Mo16 1.70"}, "bader_charges_e": {"Mo12": 2.7, "Mo16": 2.58, "H136": -0.24}, "gap_eV": {"r²SCAN+rVV10": 2.34, "HSE06-D3(BJ)": 3.35}, "band_edges_from_the_vacuum_eV": {"r²SCAN+rVV10": {"highest_filled": -7.02, "lowest_empty": -4.68}, "HSE06-D3(BJ)": {"highest_filled": -7.79, "lowest_empty": -4.44}}, "dipole_e_Å": 1.47, "other_bonds_since_the_reactants": "Mo16–O19, O25–Mo40 and O37–Mo67 formed, and Mo16–O37 and O22–Mo75 parted"}], "positions_Å": {"the constrained top": "O3 8.87 2.82 18.43; Mo12 9.66 3.66 17.19; Mo16 10.35 8.31 16.46; O22 10.02 2.52 16.00; O34 8.22 4.49 16.21; C94 13.41 5.85 17.06; C95 12.35 5.00 17.68; O96 12.54 4.39 18.73; O97 11.21 4.90 17.03; C115 7.16 7.06 18.60; C116 8.46 6.56 18.07; O117 9.02 5.59 18.54; O118 8.88 7.16 16.96; H119 7.05 6.79 19.64; H120 6.38 6.54 18.03; H121 7.04 8.13 18.44; H136 11.15 2.60 18.20; H137 11.59 3.23 18.49", "the surface after the step": "O3 8.04 4.91 19.02; Mo12 8.69 3.78 17.96; Mo16 10.62 8.03 16.06; O22 8.02 2.26 18.31; O34 8.02 4.26 16.29; C94 12.67 3.85 18.31; C95 11.21 3.80 18.17; O96 10.45 3.50 19.15; O97 10.60 4.03 17.06; H136 9.49 6.76 16.06"}, "notes_on_the_results": {"doubts": ["Its top is no saddle, but a structure on the way that stands in for one, so it's rough.", "The search met a form of the surface 0.15 eV below the one that it began from, and energies count from the lower. A state that doesn't share that form may be too high by about as much."]}}], "rates": {"about": "Rates are by transition-state theory, from each named method's energies on r²SCAN+rVV10's structures, with a value for each temperature. The spread is the range of the methods' logarithms. rev-vdW-DF2 and optB88-vdW are close kin, so their agreement shows little. Gases are ideal, with their translation, rigid rotation, symmetry number and spin. Calculated vibrations are r²SCAN+rVV10's harmonic ones, of the whole molecule and of the surface's light atoms that it engages. A small imaginary one counts as real, and any under 50 cm⁻¹ is raised to that. Estimated vibrations come from a rule of ours, which turns a gas's rigid motions into soft vibrations and is fitted to calculated ones, so their prefactors are only typical ones. On 919 calculated states, most of them outside that fit, it misses the free energy's thermal part by 12% on average (about 13-fold in a rate at 280 °C), and by far more with bulky ligands, so it's shifted to match a like calculated state where there is one. Every site is taken to cover 0.2 nm², to match the calculated one, to ignore its neighbours and to trap each molecule that strikes it while it's empty. Desorption follows from that by detailed balance. “At once” marks a constant over kT/h, about 10¹³ s⁻¹, where this theory fails and no spread is given. A reaction's rate is how fast an unreacted site is converted for good, if that were its only reaction. A layer's group that leaves as a molecule counts as lost only once it's in the gas. The rate includes the wait for a molecule, so it can't exceed the collisions, and methods that all reach that limit may still differ on the barrier. Tunnelling, other conformers and a weakly bound molecule's free gliding are left out, so the spread isn't the whole error. These are single steps on an ideal face, and not rates of growth. An estimate of a top's vibrations is raised by 0.15 eV at 500 K, which is the median excess of the calculated ones in like losses.", "celsius": [150, 250, 350, 450], "gas_pressure_Pa": 10, "log10_collisions_with_a_site_per_second": [5.3, 5.2, 5.2, 5.1], "the_whole_molecule": {"vibrations": "calculated", "entropy_of_adsorption_J_per_mol_K_at_250_C_and_1_bar": -70, "desorption": {"log10_prefactor_per_second_at_250_C": 12.7, "log10_rate_constant_per_second": {"r²SCAN+rVV10": ["at once", 12.9, 12.9, 12.8], "rev-vdW-DF2": [12.9, 12.9, 12.8, 12.8], "optB88-vdW": [12.7, 12.7, 12.7, 12.6], "HSE06-D3(BJ)": [12.8, 12.8, 12.8, 12.7], "ωB97M-V": [12.9, 12.9, 12.8, 12.8], "spread": [null, 0.2, 0.2, 0.2]}}, "log10_share_of_sites_taken_if_it_did_not_react": {"r²SCAN+rVV10": [-7.7, -7.7, -7.7, -7.7], "rev-vdW-DF2": [-7.6, -7.7, -7.6, -7.6], "optB88-vdW": [-7.4, -7.5, -7.5, -7.5], "HSE06-D3(BJ)": [-7.5, -7.6, -7.6, -7.6], "ωB97M-V": [-7.6, -7.7, -7.7, -7.6], "spread": [0.3, 0.2, 0.2, 0.2]}}, "reactions": [{"equation": "C₂H₃O₂* + H₂ → AcOH + H*", "note": "A constrained structure stands in for its transition state, so its rate is rough.", "vibrations": "calculated and estimated", "over_its_transition_state_from_the_bound_molecule": {"log10_prefactor_per_second_at_250_C": 10.1, "arrhenius_activation_energy_eV_at_250_C": {"r²SCAN+rVV10": 1.34, "rev-vdW-DF2": 1.49, "optB88-vdW": 1.45, "HSE06-D3(BJ)": 1.05, "ωB97M-V": 1.41}, "log10_rate_constant_per_second": {"r²SCAN+rVV10": [-5.9, -2.8, -0.7, 0.8], "rev-vdW-DF2": [-7.6, -4.2, -1.9, -0.2], "optB88-vdW": [-7.1, -3.8, -1.6, 0.1], "HSE06-D3(BJ)": [-2.3, 0.1, 1.7, 2.8], "ωB97M-V": [-6.7, -3.5, -1.3, 0.3], "spread": [5.3, 4.3, 3.6, 3.0]}}, "log10_chance_that_a_colliding_molecule_reacts_before_it_leaves": {"r²SCAN+rVV10": [-18.8, -15.7, -13.6, -12.0], "rev-vdW-DF2": [-20.5, -17.1, -14.7, -13.0], "optB88-vdW": [-19.8, -16.5, -14.2, -12.6], "HSE06-D3(BJ)": [-15.1, -12.7, -11.1, -9.9], "ωB97M-V": [-19.6, -16.3, -14.1, -12.5], "spread": [5.4, 4.4, 3.6, 3.1]}, "log10_rate_per_site_per_second": {"r²SCAN+rVV10": [-13.6, -10.5, -8.4, -6.9], "rev-vdW-DF2": [-15.2, -11.9, -9.5, -7.9], "optB88-vdW": [-14.5, -11.3, -9.1, -7.4], "HSE06-D3(BJ)": [-9.9, -7.5, -5.9, -4.7], "ωB97M-V": [-14.3, -11.1, -8.9, -7.3], "spread": [5.3, 4.4, 3.6, 3.2]}}]}, "notes_on_the_results": {"doubts": ["The layer is crowded, in that its weakest molecule gains 0.6 eV less than a lone one in r²SCAN+rVV10. Any one molecule's loss can relieve that, so a fast loss may only thin the layer.", "D3's coefficients for Mo switch near these structures, by a step of about 0.17 eV for each such atom, so HSE06-D3(BJ)'s values are less sure."]}, "run_times": ["r²SCAN+rVV10 relaxation in our DFT code, with the learned potential PET-MAD choosing the steps, 7 runs (129 to 137 atoms): 397 to 1,466 s each on 16 vCPUs (AMD EPYC, Intel Xeon).", "r²SCAN+rVV10 single point in our DFT code, with a search for lower electronic states, 7 runs (129 to 137 atoms): 172 to 402 s each on 16 vCPUs (AMD EPYC, Intel Xeon).", "r²SCAN+rVV10 relaxation of a molecule in our DFT code, with the learned potential PET-MAD choosing the steps, 2 runs (2 to 8 atoms): 13 to 32 s each on 8 vCPUs (AMD EPYC).", "r²SCAN+rVV10 single point of a molecule in our DFT code, with a search for lower electronic states, 2 runs (2 to 8 atoms): 18 to 28 s each on 8 vCPUs (AMD EPYC).", "search for the step's paths with the learned potential PET-MAD and D3(BJ) (137 atoms): 5,074 s on 32 vCPUs (AMD EPYC).", "r²SCAN+rVV10 search for saddles and their ends in our DFT code, with the learned potential PET-MAD choosing the steps (137 atoms): 17,376 s on 16 vCPUs (Intel Xeon).", "search for the lowest product with the learned potential PET-MAD and D3(BJ) (137 atoms): 694 s on 32 vCPUs (AMD EPYC).", "r²SCAN+rVV10 search near a path's top in our DFT code, with the learned potential PET-MAD choosing the steps (137 atoms): 450 s on 16 vCPUs (AMD EPYC).", "rev-vdW-DF2 single point in our DFT code, with a search for lower electronic states, 4 runs (129 to 137 atoms): 113 to 159 s each on 16 vCPUs (Intel Xeon).", "optB88-vdW single point in our DFT code, with a search for lower electronic states, 4 runs (129 to 137 atoms): 129 to 229 s each on 16 vCPUs (Intel Xeon).", "HSE06-D3(BJ) single point in our DFT code, with a search for lower electronic states, 4 runs (129 to 137 atoms): 627 to 1,745 s each on 16 vCPUs (AMD EPYC, Intel Xeon).", "ωB97M-V single point in our DFT code, with a search for lower electronic states, 4 runs (129 to 137 atoms): 1,847 to 3,304 s each on 16 vCPUs (AMD EPYC).", "anneals by molecular dynamics, and relaxations with a learned potential, and not DFT (129 atoms): 44 s on one shared H100.", "rev-vdW-DF2 single point of a molecule in our DFT code, with a search for lower electronic states, 2 runs (2 to 8 atoms): 10 to 17 s each on 8 vCPUs (AMD EPYC).", "optB88-vdW single point of a molecule in our DFT code, with a search for lower electronic states, 2 runs (2 to 8 atoms): 10 to 17 s each on 8 vCPUs (AMD EPYC).", "HSE06-D3(BJ) single point of a molecule in our DFT code, with a search for lower electronic states, 2 runs (2 to 8 atoms): 9 to 18 s each on 8 vCPUs (AMD EPYC).", "ωB97M-V single point of a molecule in our DFT code, with a search for lower electronic states, 2 runs (2 to 8 atoms): 25 to 76 s each on 8 vCPUs (AMD EPYC, Intel Xeon).", "r²SCAN+rVV10 force constants by finite differences in our DFT code, 3 runs (129 to 137 atoms): 77 to 1,594 s each on 16 vCPUs (AMD EPYC, Intel Xeon).", "r²SCAN+rVV10 force constants by finite differences in our DFT code, 2 runs (2 to 8 atoms): 25 to 252 s each on 8 vCPUs (AMD EPYC, Intel Xeon)."]}